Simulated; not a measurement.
{"formula": "GeMoO4", "space_group": "I4_1md", "property": "Raman spectrum", "method": {"name": "harmonic modes at Γ, from force constants by displacements in r²SCAN+U", "program": "The DFT code, with our own scripts for the modes and their symmetries", "known_error": "In our tests on 11 magnets with a gap, ten of them with a U, half of 62 measured Raman lines were met within 1.2%, and nine in ten within 3.8%."}, "notes": ["Only a few kinds of bond are examined in naming a mode's motion, so it may also stretch others.", "Scattering by magnons is left out.", "The remaining notes are on the crystal's structure and ground state.", "The gap in r²SCAN+U may be too narrow, but a U on Mo or W can also open a gap in a crystal that is really a metal.", "r²SCAN+U can choose the wrong magnetic order, or give one to a crystal that really has none."], "structure": {"cell": {"a": 6.404, "c": 6.113}, "sites": [["Ge", "4a", 0, 0, 0], ["Mo", "4a", 0, 0, 0.4978], ["O", "8b", 0, 0.304, 0.0169], ["O", "8b", 0, 0.3067, 0.485]], "relaxed_in": "r²SCAN+U (U = 2.7 eV on Mo)", "starting_structure": "a calculated one from the Alexandria database"}, "values": {"lines_allowed_by_symmetry": 22, "strongest_line_cm-1": null, "strongest_line_percent_of_area": null, "strongest_line_efficiency_1e-9_per_cm_per_sr": null, "total_efficiency_1e-9_per_cm_per_sr": null, "lines": [{"frequency_cm-1": 161, "symmetry": "B2", "kinetic_energy_and_motion": "O 100%"}, {"frequency_cm-1": 166, "symmetry": "E", "kinetic_energy_and_motion": "Mo 49%, Ge 32%, O 19%"}, {"frequency_cm-1": 201, "symmetry": "E", "kinetic_energy_and_motion": "Ge 62%, Mo 30%"}, {"frequency_cm-1": 202, "symmetry": "B1", "kinetic_energy_and_motion": "Mo 53%, Ge 41%"}, {"frequency_cm-1": 286, "symmetry": "E", "kinetic_energy_and_motion": "O 77%, Ge 19%"}, {"frequency_cm-1": 315, "symmetry": "E", "kinetic_energy_and_motion": "O 76%, Mo 22%"}, {"frequency_cm-1": 323, "symmetry": "E", "kinetic_energy_and_motion": "Ge 48%, Mo 39%"}, {"frequency_cm-1": 326, "symmetry": "B2", "kinetic_energy_and_motion": "O 100%"}, {"frequency_cm-1": 374, "symmetry": "B1", "kinetic_energy_and_motion": "Ge 55%, Mo 40%"}, {"frequency_cm-1": 377, "symmetry": "A1", "kinetic_energy_and_motion": "Ge 60%, Mo 37%"}, {"frequency_cm-1": 460, "symmetry": "E", "kinetic_energy_and_motion": "O 95%; stretches Ge–O and Mo–O"}, {"frequency_cm-1": 470, "symmetry": "A1", "kinetic_energy_and_motion": "O 75%, Mo 17%; stretches Ge–O and Mo–O"}, {"frequency_cm-1": 525, "symmetry": "A1", "kinetic_energy_and_motion": "O 95%; stretches Ge–O"}, {"frequency_cm-1": 529, "symmetry": "E", "kinetic_energy_and_motion": "O 96%; stretches Mo–O"}, {"frequency_cm-1": 538, "symmetry": "B1", "kinetic_energy_and_motion": "O 95%; stretches Mo–O"}, {"frequency_cm-1": 562, "symmetry": "E", "kinetic_energy_and_motion": "O 97%; stretches Ge–O"}, {"frequency_cm-1": 570, "symmetry": "B1", "kinetic_energy_and_motion": "O 96%; stretches Mo–O and Ge–O"}, {"frequency_cm-1": 601, "symmetry": "E", "kinetic_energy_and_motion": "O 92%; stretches Mo–O"}, {"frequency_cm-1": 646, "symmetry": "A1", "kinetic_energy_and_motion": "O 100%; stretches Mo–O"}, {"frequency_cm-1": 707, "symmetry": "B1", "kinetic_energy_and_motion": "O 99%; stretches Ge–O"}, {"frequency_cm-1": 768, "symmetry": "A1", "kinetic_energy_and_motion": "O 99%; stretches Mo–O and Ge–O"}, {"frequency_cm-1": 801, "symmetry": "B1", "kinetic_energy_and_motion": "O 100%; stretches Mo–O"}], "optical_modes_by_where_symmetry_allows_them": {"Raman": "6B1 + 2B2", "Raman and infrared": "5A1 + 9E", "neither Raman nor infrared": "2A2"}}, "ground_state": {"method": "r²SCAN+U", "program": "dft", "energy_above_hull_meV_per_atom": 32, "magnetic_order": "ferromagnetic"}, "notes_on_the_results": {"notes": ["The lines' areas aren't calculated. The DFT code gives a magnet's only in a GGA, and in PBEsol without a U this one has no gap, or almost none.", "A separate calculation of its harmonic spectrum, by frozen waves, found no imaginary mode at its own wavevectors.", "The remaining notes are on the crystal's structure and ground state.", "The gap depends on the magnetic order: on the k-points of the final runs in r²SCAN+U, an order with opposed spins at +10.7 meV per Mo has a gap about 0.5 eV wider than the given order's."]}, "run_times": {"this_property": ["r²SCAN+U finite-difference Γ-point phonons with their ground state (12 atoms, 192 k-points, spin-polarised): 5.0 min on 16 vCPUs (AMD EPYC).", "PBEsol single point (12 atoms, 72 k-points, spin-polarised): 5 s on 4 vCPUs (AMD EPYC).", "Together these used 80 vCPU-minutes."]}}